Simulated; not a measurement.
{"step": "CH3CH2CH2* → CH3CHCH2* + H*", "face": "NiSi₂(111)", "about": "Part of a network of reactions for the thermal atomic layer deposition of NiSi2 on itself. The slab was cut from the crystal at rev-vdW-DF2's lattice (a = 5.437 Å), and is 10.9 Å thick, with its lowest 50% of atoms held and Si outermost. In rev-vdW-DF2 it had the lowest surface energy of 18 endings of 9 low-index faces that aren't polar, each in its smallest cell, at chemical potentials midway between those of the film's equilibria with its two neighbouring solids. In rev-vdW-DF2's tests of this slab with Cl, CO and an adatom, a finer k-mesh than the energies' moved an energy of adsorption by up to 0.02 eV (2.5%), a wider cell (where the site was the same) by 0.009 eV (1.1%), and more held layers by 0.01 eV (1.2%), where the percentages are of those energies' mean size.", "method": "Plane-wave PAW DFT in our DFT code. rev-vdW-DF2 made the structures and vibrations, from starts that learned potentials proposed, and r²SCAN+rVV10, optB88-vdW and RPBE are single points on those structures. optB88-vdW is close kin to rev-vdW-DF2, so their agreement shows little, and RPBE has no dispersion, so it binds large fragments too weakly. A star marks what is adsorbed. Each fragment is alone in its cell on a clean face, where a film that grows is crowded and rough. Energies are electronic, with no zero-point energy unless they say so. The slab is Ni36Si72, with its lowest 54 atoms held, in a cell of 1.15 nm² by 27.5 Å, with a dipole correction. Its k-mesh is 2×2 shifted for structures and 3×3 shifted for energies, which are extrapolated from a Gaussian smearing of 0.2 eV. Each energy had a search for lower electronic states. rev-vdW-DF2's also tested for a magnet, and the other methods have spin only where it found one. Wavenumbers are with the slab held still, so by the reduced mass the stretch of a bond to one of its atoms is too low, by up to about half where that atom is much the lighter. Reactants and products are each at their lowest found, and apart, from runs that aren't among those timed here. Atoms count as bonded within 1.22 times the sum of their covalent radii plus 0.1 Å, and hollows of different stacking aren't told apart.", "search": "The learned potential PET-MAD began 18 scans and 40 guesses with the bonds half made, and refined the lowest, which it also tried at 24 other places. Another learned potential climbed from 32 copies of the lowest tops. DFT tried 3 of the lowest paths, and a lower one may exist. Moves between sites and conformers are taken to be faster than the step. One calculator jumped between all these structures, which is the likely cause of any warning on its trajectory's energy.", "known_errors": ["Against 15 barriers of small molecules on Ru, Rh, Ir and NiAl, derived from measurements (three are those of functionals that match molecular beams, one of them RPBE), the mean absolute error was 0.41 eV (46% of the mean size) in rev-vdW-DF2, 0.50 (55%) in r²SCAN+rVV10, 0.35 (39%) in optB88-vdW and 0.16 (18%) in RPBE. On average rev-vdW-DF2 put the 7 from the gas 0.56 eV (77%) too low, the 5 splittings on the surface 0.29 eV (31%) too low and the 3 recombinations 0.28 eV (22%) too high. In rev-vdW-DF2, 29 differences between them of over 0.2 eV (0.87 on average) were 58% off, and 86% had the right sign. So rev-vdW-DF2 missed our pass mark (0.2 eV and 25%, with differences under 50% off and 85% right in sign). RPBE met it. Trends between faces are barely tested. No measured case had a halogen, a precursor or a large ligand, or was on Mo or a silicide.", "A random 162 steps were searched again on PET-MAD alone, about three times as hard and from another seed. In rev-vdW-DF2 its top was over 0.1 eV lower (about 14% of a typical barrier) in 24, and that much higher in 11. Only 10 of the lower ones were converged saddles that lead to the products, and those were at most 0.5 eV lower.", "As a test of the program alone, VASP made r²SCAN+rVV10 single points on the same structures for 1099 steps of smaller fragments without spin. Its barriers differed from our DFT code's by a mean 0.004 eV (0.6% of their mean size), and by at most 0.03."], "outcome": "The top is a saddle that was converged on DFT's forces, with a negative curvature along its mode. DFT relaxations from its two sides gave the structures before and after it. Those could stop at 0.05 eV/Å, so either may be a shelf and no true minimum.", "top_above_the_reactants_eV": {"rev-vdW-DF2": 1.54, "r²SCAN+rVV10": 1.64, "optB88-vdW": 1.54, "RPBE": 1.66, "range": "0.12 eV, 8% of their mean size (0.10 eV without RPBE)"}, "reaction_energy_eV": {"rev-vdW-DF2": 0.52, "r²SCAN+rVV10": 0.5, "optB88-vdW": 0.5, "RPBE": 0.72, "range": "0.22 eV, 39% of their mean size (0.02 eV without RPBE)", "signs": "agree"}, "rates": {"about": "By transition-state theory, at kT/h over the highest in free energy of the top and the two sides, with no tunnelling, diffusion or count of equivalent paths. Where two fragments meet, a constant is per site, and is to be multiplied by both coverages. The adsorbate's atoms vibrate harmonically on a rigid slab, with imaginary modes and those under 50 cm⁻¹ raised to that, which understates the entropy of what is loosely bound.", "°C": [200, 300, 400], "forward": {"rev-vdW-DF2_zero_point_change_to_the_top_eV": -0.19, "rev-vdW-DF2_prefactor_over_the_top_at_300_°C_per_s": "2.5e+12", "log10_rate_constant_per_s": {"rev-vdW-DF2": [-2.0, 0.5, 2.4], "r²SCAN+rVV10": [-3.2, -0.4, 1.6], "optB88-vdW": [-2.1, 0.5, 2.4], "RPBE": [-3.3, -0.5, 1.5], "range": [1.3, 1.0, 0.9], "range_without_RPBE": [1.2, 0.9, 0.8]}}, "backward": {"rev-vdW-DF2_zero_point_change_to_the_top_eV": -0.07, "rev-vdW-DF2_prefactor_over_the_top_at_300_°C_per_s": "2.7e+13", "log10_rate_constant_per_s": {"rev-vdW-DF2": [3.3, 5.2, 6.4], "r²SCAN+rVV10": [1.9, 4.0, 5.4], "optB88-vdW": [3.0, 4.9, 6.2], "RPBE": [4.1, 5.8, 7.0], "range": [2.2, 1.8, 1.6], "range_without_RPBE": [1.4, 1.2, 1.0]}}}, "in_rev-vdW-DF2": {"apart": {"CH3CH2CH2*": "C to 1 Si", "CH3CHCH2*": "C to 1 Si (×2)", "H*": "H to 1 Si"}, "along_the_path": {"before": {"eV_against_the_top_on_the_structures_mesh": -1.47, "parting_C4–H5_Å": 1.11, "bonded": "C to 1 Si"}, "top": {"eV_against_the_top_on_the_structures_mesh": 0.0, "parting_C4–H5_Å": 1.95, "bonded": "C to 1 Si; H to 1 Si"}, "after": {"eV_against_the_top_on_the_structures_mesh": -0.29, "parting_C4–H5_Å": 3.24, "bonded": "H to 1 Si"}}, "at_the_top": {"bonds_to_the_slab_Å": {"C1–Si(s)": [2.1], "H5–Si(s)": [1.56]}, "own_bonds_Å": {"C1–C4": 1.42, "C4–C7": 1.48}, "bader_charge_e": -0.72, "bader_charges_e": {"C1": -0.41, "C4": -0.02, "C7": 0.02}, "work_function_eV": {"clean": 4.74, "with_it": 4.12}, "largest_move_of_a_slab_atom_Å": 0.14, "wavenumbers_cm-1": "446i 71 96 119 153 228 333 385 435 642 713 820 892 951 978 981 1137 1197 1327 1358 1401 1419 1435 1654 2784 2920 2955 3029 3032 3078", "structure_Å": "C1 0.00 0.00 2.13; H2 -0.50 -0.95 2.34; H3 1.08 -0.05 2.30; C4 -0.65 1.14 2.68; H5 -1.34 2.46 1.43; H6 -0.05 2.01 2.95; C7 -2.04 1.03 3.18; H8 -2.12 0.27 3.98; H9 -2.45 1.98 3.55; H10 -2.71 0.66 2.36; Si(s) 0.12 -0.21 0.04; Si(s) -1.70 3.00 0.01"}}, "run_times": ["a search for a fragment's poses with the learned potential PET-MAD (118 atoms): 1,198 s on 16 vCPUs (AMD EPYC).", "a search for a step's saddles with the learned potential PET-MAD (118 atoms): 1,651 s on 16 vCPUs (AMD EPYC).", "rev-vdW-DF2 search for a saddle and its ends in our DFT code, with the learned potential PET-MAD choosing the steps, 2 runs (118 atoms): 508 to 687 s each on 16 vCPUs (AMD EPYC).", "rev-vdW-DF2 relaxation of a slab in our DFT code (108 atoms): 33 s on 16 vCPUs (AMD EPYC).", "rev-vdW-DF2 single point on a slab in our DFT code, with a search for lower electronic states, 3 runs (108 to 118 atoms): 26 to 459 s each on 16 vCPUs (AMD EPYC).", "r²SCAN+rVV10 single point on a slab in our DFT code, with a search for lower electronic states, 2 runs (108 to 118 atoms): 128 to 243 s each on 16 vCPUs (AMD EPYC).", "optB88-vdW single point on a slab in our DFT code, with a search for lower electronic states, 2 runs (108 to 118 atoms): 47 to 72 s each on 16 vCPUs (AMD EPYC).", "RPBE single point on a slab in our DFT code, with a search for lower electronic states, 2 runs (108 to 118 atoms): 31 to 45 s each on 16 vCPUs (AMD EPYC).", "searches for saddles and their ends with a learned potential, and not DFT (118 atoms): 44 s on one shared H100.", "rev-vdW-DF2 force constants of an adsorbate by finite differences in our DFT code, 2 runs (118 atoms): 568 to 636 s each on 16 vCPUs (AMD EPYC)."]}